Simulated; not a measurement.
{"formula": "Sr2GaSbO6", "space_group": "I4/m", "property": "point defect", "of": {"defect": "Ga vacancy"}, "method": {"name": "HSE06 supercell at one k-point, with the atoms held where r²SCAN left them after a search in PBEsol, and corrected for its size", "program": "VASP 6.6.1, with our DFT code for the band gap and the permittivities, and pydefect 0.10.1 for the correction", "known_error": "This sort of defect wasn't checked systematically, but donors' levels deeper than 0.1 eV were 0.3 eV from measured ones on average, and anion vacancies' 0.5 eV; it binds localised holes less deeply than our study in r²SCAN, by up to 2 eV in the widest gaps."}, "notes": ["Charges from +3 to −3 were calculated, in a supercell of 60 atoms whose images lie 9.6 Å apart. There, at one mean-value k-point, away from Γ, VASP relaxed 61 defect structures with PBEsol, and then, with r²SCAN, the best at each charge that the defect held. A relaxation stops, often at its first step in the second functional, once it is predicted to gain under 4 meV more in the first or 8 meV in the second, and that gain is counted. One that runs out of steps may have up to 50 meV left. The size correction (after Kumagai and Oba) uses a static permittivity of 17.3 to 17.6 by axis.", "VASP then ran HSE06 on six of the defect's structures and on the perfect cell, with the atoms held. Those are the states that were stable in r²SCAN or might become so, and the hybrid hasn't tested any other charge. The valence-band top is the perfect cell's highest level, moved by r²SCAN's step from its k-point to the true top, and the gap of 3.2 eV is HSE06's by our DFT code. These values leave out spin–orbit coupling, which hardly changes the ground state's gap.", "At a charge of −1 or above, the vacancy's holes can bond the anions around it in many ways. So further starting structures brought those anions together, or moved one towards the empty site. The most promising new structures, if any, were also relaxed in r²SCAN, and count where it finds them clearly lower. A still lower one isn't ruled out.", "Only the nearest neighbours are listed, so longer bonds may be left out.", "The remaining notes are on the crystal's structure and ground state.", "The gap in r²SCAN is typically 20 to 30% too narrow, by our tests."], "caution": "Some of these results are doubtful; see the notes after them.", "values": {"host_band_gap_eV": 3.23, "stable_charges": null, "transition_levels": [{"charges": "+3/+1", "above_valence_band_eV": 0.71, "below_conduction_band_eV": 2.53}, {"charges": "+1/0", "above_valence_band_eV": 1.14, "below_conduction_band_eV": 2.09}, {"charges": "0/-3", "above_valence_band_eV": null, "below_conduction_band_eV": null}]}, "structure": {"cell": {"a": 5.535, "c": 7.961}, "sites": [["Sr", "4d", 0, 0.5, 0.25], ["Ga", "2a", 0, 0, 0], ["Sb", "2b", 0, 0, 0.5], ["O", "4e", 0, 0, 0.2513], ["O", "8h", 0.2151, 0.2847, 0]], "relaxed_in": "r²SCAN", "starting_structure": "a calculated one from the Materials Project"}, "ground_state": {"method": "r²SCAN", "program": "our DFT code", "energy_above_hull_meV_per_atom": 0, "magnetic_order": "none"}, "notes_on_the_results": {"notes": ["The study in r²SCAN has these doubts. The closed shell at a charge of −1 came out unstable beside a stable open one, from whose structure it wasn't started. So a lower form or spin of it may have been missed, and its energy and levels aren't settled. With the Fermi level at the valence-band top, Sb on Ga's site and a distant vacancy of Sb together may cost less, so there this vacancy may turn into such a pair. The charge +2 came out stable among r²SCAN's own states, so the level that skips it may be false. By this method a hole also traps itself in the perfect crystal, by 0.35 eV, so no more than the rest of its depth binds it to the defect. The hybrid ran only on its structures, so a level beside a charge of −1 isn't settled here either.", "A hybrid can put a charge's structures and spins in another order than r²SCAN does, and tends to favour bonds between anions. So any other one that r²SCAN had relaxed was to be repeated too, if by r²SCAN's differences of energy it would come within 0.2 eV of being stable in HSE06, within 0.5 eV at a charge that HSE06 hadn't yet run, or within 0.8 eV where it has more such bonds than r²SCAN's choice. That added two runs, at a charge of +1. For the charge of +1, another structure lies 0.03 eV below the first one that HSE06 ran, and takes its place. r²SCAN had put it about as low as its own choice. Two further states at a charge of +2 were left out, since r²SCAN holds their carriers only loosely. One of them may be stable all the same.", "As the Fermi level rises through the gap, the defect's charge seems to go from +3 to +1, then 0, then −3. (+3/+1) lies 0.71 eV above the valence-band top and 2.53 eV below the conduction-band bottom. It takes more than one electron at once, and there the charge +2 lies at most 0.71 eV higher (which is what a free hole adds to the charge of +1), so the size of any negative U isn't known. (+1/0) lies 1.14 eV above the valence-band top and 2.09 eV below the conduction-band bottom. (0/−3) isn't settled, and came out 1.30 eV above the valence-band top and 1.93 eV below the conduction-band bottom. It takes more than one electron at once (negative U), and there the charge −1 lies 0.48 eV higher and −2 lies 0.19 eV higher.", "At a charge of −3, its 6 nearest O (at first 1.98 to 2.00 Å away) move about 0.15 Å outwards. At a charge of 0, with one unpaired electron and 89% of the atoms' spin on two O, one O atom nearby moves 1.3 Å, and then has 1 O at 1.35 Å. At a charge of +1, one O atom nearby moves 1.6 Å, and then has 2 O at 1.42 to 1.52 Å. At a charge of +3, one O atom nearby moves 1.9 Å, into the empty site, and then has 2 O at 1.37 to 1.58 Å, while one other O atom moves 1.3 Å, and 4 atoms have between them formed 3 O–O bonds of 1.37 to 1.58 Å.", "At a charge of +3, HSE06 leaves a force of 1.7 eV/Å, net of any in the perfect cell, on an atom, so that state might gain up to some tenths of an eV by relaxing. With self-interaction taken out, the study in r²SCAN traps a hole 1.53 eV from the valence-band top, at a charge of −2. Methods can differ by half an eV or more on such a carrier, even on one structure.", "HSE06 often makes so wide a gap too narrow, by a few tenths of an eV or, in the widest, by over 2 eV, so levels may lie further from one edge or both than is given, and one just inside the true gap may be missed.", "Separate calculations, on this crystal or similar ones, suggest that, at a charge of +3, the vacancy may have a lower structure than this search found. So a level may be off by some tenths of an eV. The values and notes are for the structures that were found, which may persist behind a barrier that wasn't calculated."]}, "run_times": {"this_property": ["Our DFT code, HSE06 single point with band energies (10 atoms, 4×4×4 k-mesh, bands at 2 k-points): 12 s on 16 vCPUs (AMD EPYC).", "Our DFT code, r²SCAN single point with band energies (10 atoms, 6×6×6 k-mesh, bands at 4 k-points): 12 s on 4 vCPUs (Intel Xeon Platinum 8259CL).", "Our DFT code, r²SCAN DFPT Γ-point phonons, permittivity and Born charges with their ground state (10 atoms, 5×5×5 k-mesh, further k-points of its own for the field's response): 45 s on 4 vCPUs (AMD EPYC 9R45).", "pydefect, finite-size charge corrections, 80 runs: 2 to 4 s each on 4 vCPUs, summing to 3.6 min.", "Its runs, timed or not, include those on the perfect crystal, and the semilocal search for the defect's structures."]}}